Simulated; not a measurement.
{"formula": "TlInHfBr6", "space_group": "P-31c", "property": "relaxed structure and formation energy", "method": {"name": "r²SCAN+rVV10", "program": "our DFT code"}, "notes": ["A learned potential took the relaxation's first steps, and DFT finished it. No distortion of lower symmetry was looked for, except any that an order of spins or orbitals brings, so the crystal may be unstable against one.", "The values with spin–orbit coupling rest on a further run, with no atom moved. All the others leave it out. In our tests on six compounds, our DFT code and VASP differed by 0.01 eV per atom on average in the coupling's effect on the formation energy.", "The hull is built from a list of measured and predicted phases of these elements, in the same method. Most of those were relaxed by a learned potential and then loosely by DFT, which in a few left the potential's cell as it was.", "In our tests the cohesive energies of 22 transition metals missed by 0.4 eV per atom on average, and a compound carries its elements' errors in proportion.", "Without spin–orbit coupling, which lowers free atoms of Tl, Pb, Bi and Po, the cohesive energy is too high.", "The formation energy is relative to hcp Tl, fcc In, hcp Hf and solid Br₂.", "Our list of phases has no other structure of this formula, so none was compared.", "The gap of a halide in r²SCAN+rVV10 is typically 25 to 35% too narrow, by our tests."], "structure": {"cell": {"a": 7.809, "c": 12.204}, "sites": [["Tl", "2b", 0, 0, 0], ["In", "2c", "1/3", "2/3", 0.25], ["Hf", "2d", "2/3", "1/3", 0.25], ["Br", "12i", 0.0584, 0.3946, 0.6267]], "relaxed_in": "r²SCAN+rVV10", "before_relaxation": {"source": "a calculated one from the Alexandria database", "space_group": "P-31c", "cell": {"a": 7.886, "c": 13.117}, "sites": [["Tl", "2b", 0, 0, 0], ["In", "2c", "1/3", "2/3", 0.25], ["Hf", "2d", "2/3", "1/3", 0.25], ["Br", "12i", 0.0604, 0.3957, 0.634]]}}, "values": {"formation_energy_eV_per_atom": -1.235, "energy_above_hull_meV_per_atom": 67, "cohesive_energy_eV_per_atom": 3.52, "band_gap_eV": 2.59, "gap_is_direct": false, "least_direct_gap_eV": 2.69, "density_g_per_cm3": 5.04, "volume_Å3_per_atom": 35.8, "magnetic_order": "none", "formation_energy_with_spin_orbit_eV_per_atom": -1.211, "band_gap_with_spin_orbit_eV": 2.49, "least_direct_gap_with_spin_orbit_eV": 2.57, "dimensions_of_bonding": 3, "is_polar": false, "nearest_neighbours_Å": {"Hf–Br": 2.61, "In–Br": 3.22, "Tl–Br": 3.27}, "neighbours": {"Tl": "6 Br at 3.27 Å [TlBr₆ octahedron, angles 81 to 99°]", "In": "6 Br at 3.22 Å", "Hf": "6 Br at 2.61 Å [HfBr₆ octahedron]", "Br": "1 Hf at 2.61 Å, 1 In at 3.22 Å and 1 Tl at 3.27 Å"}, "lowest_mixture_of_other_formulas": [{"formula": "In2HfBr6", "space_group": "P2_1/c", "share_of_atoms": 0.5, "formation_energy_eV_per_atom": -1.242, "structure_is_from": "OQMD"}, {"formula": "Tl2HfBr6", "space_group": "P2_1/c", "share_of_atoms": 0.5, "formation_energy_eV_per_atom": -1.362, "structure_is_from": "OQMD"}], "energy_above_that_mixture_meV_per_atom": 67}, "notes_on_the_results": {"notes": ["Through its 6 Br, Tl shares corners with 6 In and 6 Hf. Through its 6 Br, In shares edges with 3 Hf, and corners with 6 Tl. Through its 6 Br, Hf shares edges with 3 In, and corners with 6 Tl.", "No moments survive from a start with parallel spins.", "The band gap is indirect, from Γ to a point near k = (0.36, −0.18, 0.09). At their nearest, the two edges' k-points lie 0.29 Å⁻¹ apart. The least direct gap lies at a point near k = (0.43, −0.22, 0.17). Here k is in the reciprocal axes of the conventional cell."], "on_the_method": {"known_error": "On compounds with a large volume per atom in our tests, it missed measured formation enthalpies by 0.06 eV per atom and volumes by 1.7% on average. Its competing phases and elements may have used any of our builds. Put on one zero, their energies agreed within 0.13 meV per atom in nine of ten, but about one magnetic run in fifty ended in another state."}}, "run_times": {"relaxation_and_ground_state": ["The learned potential PET-MAD, first guess at the structure, which DFT may not use (18 atoms): 18 s on 4 vCPUs (AMD EPYC).", "Our DFT code, r²SCAN+rVV10 single point, 2 runs (18 atoms): 14 s (12 k-points) and 24 s (18 k-points, spin-polarised) on 4 vCPUs (Intel Xeon).", "Our DFT code, r²SCAN+rVV10 relaxation, 2 runs (18 atoms): 12 s (75 k-points, 2 steps) and 22 s (18 k-points, 6 steps) on 16 vCPUs (Intel Xeon).", "Our DFT code, r²SCAN+rVV10 single point with band energies, 3 runs (18 atoms, 18 k-points): from 9 s (bands at 33 k-points) to 29 s (bands at 21 k-points) on 16 vCPUs (Intel Xeon), summing to 62 s.", "Our DFT code, r²SCAN+rVV10+SOC single point with band energies (18 atoms, 12 k-points, bands at 10 k-points): 21 s on 16 vCPUs (Intel Xeon).", "Together these used 35 vCPU-minutes."]}}